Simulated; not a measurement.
{"formula": "TbAgPb", "space_group": "P6_3mc", "property": "Bader charges", "method": {"name": "r²SCAN, with Bader's analysis of the density", "program": "our DFT code", "known_error": "In our tests on ten compounds of lanthanides with 4f in the core, our DFT code's charge on the lanthanide was 0.03 to 0.08 e higher than VASP's, and no other element's differed by more."}, "notes": ["A Bader charge is not an oxidation state: in a salt it's usually smaller, and in an alloy it also counts how the atoms share the space.", "Our own script averages the atoms' charges, and gives any maximum of the density on a bond between two like atoms of a non-metal or metalloid to those atoms.", "Electrons between the atoms, as in an electride, count as an atom's unless the density has a maximum there.", "The values leave out spin–orbit coupling.", "The remaining notes are on the crystal's structure and ground state.", "Tb is calculated as trivalent, with its 4f electrons held in the core, so their moment and levels are left out. Its PAW file is pslibrary's, regenerated with an added f projector that was set by agreement with VASP.", "The ground state's values with spin–orbit coupling are our DFT code's without it, plus the changes that VASP finds in r²SCAN, since our DFT code can't add it with our PAW files that hold 4f electrons in the core."], "caution": "The crystal's structure or ground state is in some doubt; see the notes after the results.", "structure": {"cell": {"a": 4.776, "c": 7.532}, "sites": [["Tb", "2a", 0, 0, 0], ["Ag", "2b", "1/3", "2/3", 0.1817], ["Pb", "2b", "1/3", "2/3", 0.7809]], "relaxed_in": "r²SCAN", "starting_structure": "a calculated one from the Materials Project"}, "values": {"mean_charges_e": {"Tb": 1.53, "Ag": -0.67, "Pb": -0.86}, "mean_basin_volumes_Å3": {"Tb": 19.3, "Ag": 23.8, "Pb": 31.3}}, "ground_state": {"method": "r²SCAN", "program": "our DFT code", "energy_above_hull_meV_per_atom": 0, "magnetic_order_without_4f_moments": "none"}, "notes_on_the_results": {"notes": ["The remaining notes are on the crystal's structure and ground state.", "Learned potentials relaxed some other structures of this formula and put them higher, and DFT didn't calculate them, so one may still be lower."]}, "run_times": {"this_property": ["Our DFT code, r²SCAN single point with Bader charges (6 atoms, 847 k-points): 17 s on 4 vCPUs (AMD EPYC)."]}}